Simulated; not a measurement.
{"formula": "LaVSb3", "space_group": "Pbcm", "property": "electric field gradients and quadrupole couplings", "method": {"name": "r²SCAN+rVV10", "program": "dft", "known_error": "In our tests on 74 crystals, none a known magnet or with a U, 83 quadrupole couplings lay typically 10% from the measured ones, but small ones can be far off, and in four salts with nearly degenerate d orbitals Fe's Mössbauer splittings were mostly 1.6 to 3 times too large."}, "notes": ["The gradients are for atoms at rest. Vzz is the tensor's principal value of largest size. A coupling is the size of eQVzz/h, for the isotope's tabulated quadrupole moment Q (Stone, IAEA, INDC(NDS)-0833, 2021). A site's number counts its element's sites in the structure's order.", "Spin–orbit coupling is left out, which can move the gradients at and beside Sb. In our tests it moved some heavy elements' by next to nothing, and Bi's in Bi₂Se₃ by over half.", "The gradients are those of the magnetic state, whose order, uneven filling of the orbitals or slight distortion can give a site a gradient or an asymmetry that the structure's symmetry forbids. Where it makes a site's atoms differ, the largest is given. An NQR line leaves out the hyperfine field of that order, which would split it.", "The remaining notes are on the crystal's structure and ground state.", "r²SCAN+rVV10 can give a metal moments that are too large, or that the real one lacks, and can choose the wrong order."], "caution": "Some of these results are doubtful; see the notes after them.", "values": {"sites": {"La": {"Vzz_1e21_V_per_m2": 4.0, "asymmetry": 0.53, "isotope": "139La", "quadrupole_coupling_size_MHz": 19.9, "highest_NQR_line_MHz": 4.15}, "V": {"Vzz_1e21_V_per_m2": -0.88, "asymmetry": 0.86, "isotope": "51V", "quadrupole_coupling_size_MHz": 1.11, "highest_NQR_line_MHz": 0.218}, "Sb1": {"Vzz_1e21_V_per_m2": -39.9, "asymmetry": 0.03, "Vzz_axis": "along a", "isotope": "121Sb", "quadrupole_coupling_size_MHz": 523, "highest_NQR_line_MHz": 157}, "Sb2": {"Vzz_1e21_V_per_m2": 25.2, "asymmetry": 0.11, "Vzz_axis": "at 88° to its shortest bond (to V)", "isotope": "121Sb", "quadrupole_coupling_size_MHz": 331, "highest_NQR_line_MHz": 99.0}, "Sb3": {"Vzz_1e21_V_per_m2": 22.2, "asymmetry": 0.67, "Vzz_axis": "at 61° to its shortest bond (to V)", "isotope": "121Sb", "quadrupole_coupling_size_MHz": 291, "highest_NQR_line_MHz": 81.4}}}, "structure": {"cell": {"a": 13.408, "b": 6.302, "c": 6.123}, "sites": [["La", "4d", 0.1911, 0.0017, 0.25], ["V", "4c", 0.5957, 0.25, 0], ["Sb", "4c", 0.9987, 0.25, 0], ["Sb", "4d", 0.2845, 0.4874, 0.25], ["Sb", "4d", 0.4374, 0.1066, 0.25]], "relaxed_in": "r²SCAN+rVV10", "starting_structure": "a calculated one from the Materials Project"}, "ground_state": {"method": "r²SCAN+rVV10", "program": "dft", "energy_above_hull_meV_per_atom": 0, "magnetic_order": "antiferromagnetic"}, "notes_on_the_results": {"notes": ["By Löwdin's projections, Sb1's p orbital along the axis of Vzz holds 1.39 electrons, and the two across it 1.01 each on average; Sb2's p orbital along the axis of Vzz holds 1.09 electrons, and the two across it 1.30 each on average; Sb3's p orbital along the axis of Vzz holds 1.03 electrons, and the two across it 1.24 each on average. These counts move charge from anions to cations, so they compare only between sites with like neighbours, and to about 0.03 electron. In our tests such counts followed large changes of a gradient, but not always those of about 10%.", "At La and V, a coarser mesh of k-points may change the gradient by up to a quarter, or by 0.04 × 10²¹ V/m² where it is small.", "Where the asymmetry is near 1, Vzz's sign and axis say little."]}, "run_times": {"this_property": ["r²SCAN+rVV10 single point with electric field gradients, 2 runs (20 atoms, spin-polarised): 2.4 min (180 k-points) and 4.0 min (360 k-points) on 16 vCPUs (Intel Xeon).", "r²SCAN+rVV10 single point (20 atoms, 224 k-points, spin-polarised): 5.9 min on 16 vCPUs (Intel Xeon).", "Together these used 3.3 vCPU-hours."]}}